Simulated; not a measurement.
{"formula": "MgMn3CrO8", "space_group": "C2/m", "property": "Bader charges", "method": {"name": "r²SCAN+U (U = 1.7 eV on Mn and 1 eV on Cr), with Bader's analysis of the density", "program": "our DFT code", "known_error": "In our tests on over 100 crystals, our DFT code's and VASP's mean charges of an element differed by 0.01 e in the median, and by about 0.3 e at most, in perchlorates, where our DFT code's match a calculation with all the electrons."}, "notes": ["Sites are numbered by element in the order of the structure's list, and are given only where an element's atoms differ by 0.05 e or more.", "A Bader charge is not an oxidation state: in a salt it's usually smaller, and in an alloy it also counts how the atoms share the space.", "Our own script averages the atoms' charges, and gives any maximum of the density on a bond between two like atoms of a non-metal or metalloid to those atoms.", "The remaining notes are on the crystal's structure and ground state.", "In our tests on oxides, the gap in r²SCAN with a U missed measured ones by 0.5 eV on average, and was about as often too wide as too narrow.", "r²SCAN+U can choose the wrong magnetic order, or give one to a crystal that really has none."], "values": {"mean_charges_e": {"Mg": 1.78, "Mn": 1.91, "Cr": 1.89, "O": -1.17}, "charges_of_unlike_sites_e": {"Mn1": 1.8, "Mn2": 1.96, "O1": -1.07, "O2": -1.18, "O3": -1.22}, "mean_basin_volumes_Å3": {"Mg": 4.8, "Mn": 7.1, "Cr": 7.9, "O": 13.1}}, "structure": {"cell": {"a": 9.886, "b": 5.76, "c": 5.747, "beta": 122.07}, "sites": [["Mg", "2a", 0, 0, 0], ["Mn", "2b", 0, 0.5, 0], ["Mn", "4f", 0.25, 0.25, 0.5], ["Cr", "2d", 0, 0.5, 0.5], ["O", "4i", 0.2412, 0, 0.703], ["O", "4i", 0.2593, 0, 0.2866], ["O", "8j", 0.0227, 0.2686, 0.2607]], "relaxed_in": "r²SCAN+U (U = 1.7 eV on Mn and 1 eV on Cr)", "starting_structure": "a calculated one from the Materials Project"}, "ground_state": {"method": "r²SCAN+U", "program": "our DFT code", "energy_above_hull_meV_per_atom": 88, "magnetic_order": "ferrimagnetic"}, "notes_on_the_results": {"notes": ["The remaining notes are on the crystal's structure and ground state.", "The crystal's relaxation began in space group P-1 with 13 atoms in the primitive cell, and ended within 0.03 Å of the higher symmetry of space group C2/m.", "Another structure of this formula, one from the Materials Project in space group Cm, lies 41 meV per atom below the crystal."]}, "run_times": {"this_property": ["Our DFT code, r²SCAN+U single point with Bader charges (13 atoms, 294 k-points, spin-polarised): 42 s on 16 vCPUs (Intel Xeon)."]}}